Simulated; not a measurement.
{"material": "LaNi₃ on GaN(0001)", "family": "contacts to nitride semiconductors", "design": {"semiconductor": "GaN", "face": "(0001)", "contact": "LaNi3"}, "name": "LaNi₃ on GaN(0001)", "semiconductor": "GaN", "semiconductor_face": "(0001)", "contact": "LaNi3", "contact_structure": "relaxed from COD 1539220", "contact_space_group": "R-3m", "spin": "none, so any magnetic order is left out", "terminating_element": null, "segregated_element": null, "method": "Periodic cells of alternating semiconductor and contact, each with two interfaces and its own orientation of the contact, which takes the strain. The learned potential PET-MAD chose each cell's endings and arrangement. Our DFT code then relaxed all but the semiconductor's middle in r²SCAN (PAW, 480 eV). A barrier joins r²SCAN's Fermi level to the bulk's HSE06 band edges through the electrostatic potential in that middle, with spin–orbit coupling in the valence edge. It is the named face's, and the interface energy is the mean of that face's and the opposite one's. The interface energy is against the bulk semiconductor and the strained contact, whose strain energy is the learned potential's, at the chemical potentials given, which are in the middle of any range that is left free, and against the pure element for any added atoms. That with no reservoir has each cell at the potentials that favour it least, of those that the two crystals allow. A relaxation has settled once its forces are under 0.12 eV/Å and the next step promises under 0.03 eV, or once they are under 0.35 eV/Å and two steps have gained under 0.03 eV.", "check_against_measurements": {"summary": "This method failed its comparison with measurements on such contacts. Against published electron barriers of 13 contacts on GaN and AlN, it was 1.16 eV off (root mean square), though studies of n-type and p-type layers differ by more than that among themselves. Within one study, the difference between two contacts was 1.00 eV off, which is worse than the 0.42 eV of predicting none. AlGaN₂, BN, most compounds and interface energies are unchecked. That comparison came before the search was made to favour stoichiometric faces, and a rerun of most of its cases was still worse than predicting none. The calculated gaps of GaN and AlN are 3.15 and 5.61 eV, against a measured 3.43 (Liu et al., MRS Proceedings) and 6.02 (Physical Review B 82, 075208, 2010). So these values are this method's, and aren't known to be a real contact's.", "properties": {}}, "notes": ["on this polar face the barrier is rough, as the potential's slope in the semiconductor's middle is followed in a straight line to the face", "every interface is clean and at 0 K; the search lets the outer 3 to 4 Å of each crystal mix, which for a reactive metal can take up most or all of the contact, as that may be only 11 Å thick", "the search is short and can miss the lowest arrangement, and the barriers have no image lowering or band bending", "the k-mesh is shifted to leave out the zone's centre, so states at a band's very edge aren't sampled; a negative barrier means that the Fermi level lies in the band, and its size is rough", "VASP supplied the band edges' small steps from the k-mesh to the true extrema, and the spin–orbit shift", "in choosing the cells, any more or less N than a stoichiometric face has was priced at whichever end of the semiconductor's range of chemical potentials favours it least", "the search could add or remove outer atoms, so the element that meets the contact needn't be the one that usually ends this face"], "caution": "Some of these results are doubtful; see the notes after them.", "electron_barrier_eV": 0.64, "hole_barrier_eV": 2.52, "hse06_band_gap_eV": 3.15, "interface_energy_J_per_m2": 0.55, "interface_energy_with_no_reservoir_J_per_m2": 1.31, "values_are": "means over the cells", "cells_without_a_result": 0, "barrier_standard_error_eV": 0.27, "barrier_standard_error_is": "from the 0.27 eV by which such a contact's cells usually scatter", "chemical_potentials_against_the_elements_eV": {"Ga": -0.65, "N": -0.65, "La": -0.52, "Ni": -0.17}, "cells": [{"contact_face": "(0001)", "contact_strains_percent": [-2.8, -2.8], "area_angstrom2": 61.6, "formula": "Ga56La23N61Ni54", "electron_barrier_eV": 0.64, "hole_barrier_eV": 2.52, "interface_energy_J_per_m2": 0.55, "rough_electron_barrier_at_the_opposite_face_eV": 0.99, "depth_of_the_deepest_atom_whose_bonding_differs_from_the_bulks_angstrom": 5.2, "k_mesh": [4, 4, 1], "largest_force_eV_per_angstrom": 0.045, "relaxation_settled": true, "thickest_mixed_layer_angstrom": 2.5, "contact_atoms": 77, "contact_atoms_over_3.6_angstrom_from_the_semiconductors": 58, "structure_from_the_learned_potential": {"lattice_angstrom": [[-1.594, 8.284, 0.0], [-6.377, -5.523, 0.0], [2.44, 1.561, 41.981]], "species": ["Ni", "Ni", "Ni", "Ni", "Ni", "Ni", "Ni", "Ni", "Ni", "La", "La", "La", "La", "N", "N", "N", "N", "N", "N", "N", "Ga", "Ga", "Ga", "Ga", "Ga", "Ga", "Ga", "N", "N", "N", "N", "N", "N", "N", "Ga", "Ga", "Ga", "Ga", "Ga", "Ga", "Ga", "N", "N", "N", "N", "N", "N", "N", "Ga", "Ga", "Ga", "Ga", "Ga", "Ga", "Ga", "N", "N", "N", "N", "N", "N", "N", "Ga", "Ga", "Ga", "Ga", "Ga", "Ga", "Ga", "N", "N", "N", "N", "N", "N", "N", "Ga", "Ga", "Ga", "Ga", "Ga", "Ga", "Ga", "N", "N", "N", "N", "N", "N", "N", "Ga", "Ga", "Ga", "Ga", "Ga", "Ga", "Ga", "N", "N", "N", "N", "N", "N", "N", "Ga", "Ga", "Ga", "Ga", "Ga", "Ga", "Ga", "Ga", "Ga", "Ga", "N", "Ga", "N", "N", "N", "N", "N", "N", "Ga", "Ga", "Ga", "La", "La", "N", "N", "N", "La", "La", "N", "Ni", "Ni", "Ni", "N", "La", "La", "La", "Ni", "Ni", "Ni", "Ni", "Ni", "Ni", "Ni", "Ni", "Ni", "Ni", "Ni", "Ni", "La", "La", "La", "Ni", "Ni", "Ni", "Ni", "Ni", "Ni", "Ni", "Ni", "Ni", "Ni", "Ni", "Ni", "La", "La", "La", "Ni", "Ni", "Ni", "La", "La", "La", "Ni", "Ni", "Ni", "Ni", "Ni", "Ni", "Ni", "Ni", "Ni", "Ni", "Ni", "Ni", "La", "La", "La", "Ni", "Ni", "Ni"], "cartesian_positions_angstrom": [[-6.63, -0.848, -14.887], [-1.945, -0.213, -14.858], [-5.068, 3.622, -14.828], [-5.036, -2.822, -14.789], [-3.522, 1.754, -14.763], [-5.922, -5.094, -14.769], [-2.63, 4.027, -14.731], [-1.897, 6.372, -14.714], [-4.284, -0.522, -14.689], [-4.188, 5.526, -12.928], [-5.972, 1.925, -12.856], [-1.782, 0.873, -12.561], [-6.354, -1.743, -12.531], [-1.563, 2.745, -10.796], [-6.362, 0.016, -10.79], [-7.961, 2.744, -10.79], [-4.76, -2.72, -10.801], [-3.131, 0.021, -10.748], [-4.841, 2.752, -10.738], [-3.225, 5.499, -10.687], [-1.63, 4.617, -10.068], [-3.234, 1.89, -10.057], [-4.714, -0.878, -10.061], [-1.563, -0.956, -10.031], [-6.314, -3.714, -10.049], [-4.826, 4.572, -10.027], [-6.416, 1.83, -9.962], [-1.588, 4.6, -8.121], [-3.189, 1.853, -8.114], [-4.773, -0.911, -8.116], [-6.364, -3.684, -8.114], [-1.586, -0.92, -8.093], [-4.793, 4.598, -8.086], [-6.384, 1.835, -8.052], [-3.186, 5.518, -7.465], [-1.588, 2.762, -7.475], [-3.181, 0.009, -7.466], [-4.78, -2.75, -7.457], [-6.374, -0.016, -7.452], [-4.779, 2.763, -7.442], [-0.006, 0.007, -7.437], [-4.782, -2.757, -5.511], [-6.377, -0.004, -5.508], [-3.187, 0.002, -5.516], [-4.78, 2.76, -5.501], [-0.0, 0.004, -5.499], [-1.592, 2.76, -5.522], [-3.186, 5.521, -5.514], [-6.376, -3.676, -4.866], [-1.595, 4.6, -4.869], [-4.78, -0.918, -4.867], [-6.376, 1.839, -4.867], [-1.595, -0.921, -4.868], [-3.184, 1.841, -4.868], [-4.781, 4.604, -4.868], [-6.377, -3.682, -2.917], [-1.594, 4.602, -2.917], [-4.783, -0.92, -2.917], [-6.377, 1.841, -2.917], [-1.594, -0.92, -2.917], [-3.188, 1.841, -2.917], [-4.783, 4.602, -2.917], [-4.783, -2.761, -2.277], [-6.377, 0.0, -2.277], [-3.188, 0.0, -2.277], [-4.783, 2.761, -2.277], [0.0, 0.0, -2.277], [-1.594, 2.761, -2.277], [-3.188, 5.522, -2.277], [-4.783, -2.761, -0.32], [-6.377, 0.0, -0.32], [-3.188, 0.0, -0.32], [-4.783, 2.761, -0.32], [0.0, 0.0, -0.32], [-1.594, 2.761, -0.32], [-3.188, 5.522, -0.32], [-6.377, -3.682, 0.32], [-1.594, 4.602, 0.32], [-4.783, -0.92, 0.32], [-6.377, 1.841, 0.32], [-1.594, -0.92, 0.32], [-3.188, 1.841, 0.32], [-4.783, 4.602, 0.32], [-6.377, -3.682, 2.277], [-1.594, 4.602, 2.277], [-4.783, -0.92, 2.277], [-6.377, 1.841, 2.277], [-1.594, -0.92, 2.277], [-3.188, 1.841, 2.277], [-4.783, 4.602, 2.277], [-4.783, -2.761, 2.917], [-6.377, 0.0, 2.917], [-3.188, 0.0, 2.917], [-4.783, 2.761, 2.917], [0.0, 0.0, 2.917], [-1.594, 2.761, 2.917], [-3.188, 5.522, 2.917], [-4.751, -2.73, 4.799], [-6.346, 0.022, 4.808], [-3.174, -0.027, 4.964], [-4.805, 2.752, 5.129], [-0.069, -0.027, 4.889], [-1.608, 2.756, 4.859], [-3.181, 5.531, 4.902], [-6.376, -3.686, 5.465], [-1.578, 4.599, 5.544], [-4.815, -0.925, 5.512], [-6.516, 1.789, 5.506], [-1.598, -0.961, 5.692], [-3.093, 1.792, 5.578], [-4.787, 4.71, 5.518], [-4.906, 2.734, 7.374], [-5.48, -3.134, 7.518], [-3.453, -0.191, 8.219], [-5.097, -1.118, 7.516], [-6.949, -0.354, 7.625], [-5.03, 4.608, 7.57], [-6.55, 1.727, 7.65], [-3.279, 1.766, 7.646], [-1.687, -1.05, 7.738], [-6.58, -3.821, 9.032], [-1.855, 4.465, 8.901], [-3.558, 5.45, 8.638], [-8.075, 2.521, 8.752], [-1.984, 2.52, 9.054], [-5.16, 1.645, 10.124], [-4.842, -2.508, 10.323], [-4.104, 5.681, 10.52], [-7.689, 1.847, 10.631], [-2.74, 2.199, 10.894], [-2.331, -0.228, 11.188], [-1.589, 5.013, 11.169], [-5.293, -0.242, 11.37], [-3.318, 2.677, 12.628], [-8.107, 1.948, 12.62], [-5.128, -1.404, 12.828], [-4.839, -3.235, 12.704], [-4.111, 5.28, 13.08], [-0.752, 1.888, 13.102], [-5.554, 1.303, 13.402], [-4.802, -3.115, 14.631], [-1.602, -0.402, 14.658], [-1.6, 6.088, 14.741], [-2.34, 3.757, 14.746], [-3.146, 1.475, 14.82], [-3.966, -0.778, 14.833], [-6.383, -1.212, 14.853], [-4.73, 3.324, 14.919], [-7.211, 2.873, 14.881], [-6.127, 3.875, 16.797], [-1.364, 4.74, 16.798], [-2.843, 0.097, 16.792], [-0.782, 1.955, 16.733], [-3.976, 5.627, 16.713], [-5.556, 1.027, 16.834], [-3.371, 2.868, 16.862], [-5.016, -1.79, 16.805], [-1.895, 7.439, 16.828], [-4.767, -3.111, 18.845], [-1.576, 6.09, 18.84], [-3.165, 1.48, 18.84], [-7.155, 2.87, 18.814], [-2.367, 3.799, 18.851], [-3.963, -0.81, 18.814], [-4.772, 3.331, 18.82], [-6.364, -1.266, 18.814], [-1.58, -0.352, 18.842], [-0.77, 1.957, 20.24], [-3.976, 5.635, 20.235], [-5.556, 1.019, 20.272], [-6.096, 3.789, 21.011], [-1.307, 4.715, 21.018], [-2.907, 0.11, 21.018], [-3.431, 2.875, 21.796], [-5.027, -1.737, 21.842], [-1.845, 7.472, 21.794], [-5.826, -4.033, 23.228], [-2.634, 5.172, 23.21], [-4.229, 0.573, 23.239], [-5.04, 4.711, 23.194], [-6.621, 0.104, 23.195], [-1.843, 1.033, 23.176], [-5.828, 2.416, 23.182], [-1.041, 3.337, 23.202], [-2.643, -1.261, 23.2], [-0.832, 1.949, 25.189], [-4.004, 5.638, 25.174], [-5.622, 1.06, 25.187], [-3.433, 2.896, 25.31], [-5.018, -1.723, 25.454], [-1.839, 7.454, 25.294], [-6.056, 3.76, 25.203], [-1.249, 4.703, 25.207], [-2.822, 0.134, 25.207]]}, "structure_relaxed_in_r2scan": {"lattice_angstrom": [[-1.594, 8.284, 0.0], [-6.377, -5.523, 0.0], [2.452, 1.589, 42.133]], "species": ["Ni", "Ni", "Ni", "Ni", "Ni", "Ni", "Ni", "Ni", "Ni", "La", "La", "La", "La", "N", "N", "N", "N", "N", "N", "N", "Ga", "Ga", "Ga", "Ga", "Ga", "Ga", "Ga", "N", "N", "N", "N", "N", "N", "N", "Ga", "Ga", "Ga", "Ga", "Ga", "Ga", "Ga", "N", "N", "N", "N", "N", "N", "N", "Ga", "Ga", "Ga", "Ga", "Ga", "Ga", "Ga", "N", "N", "N", "N", "N", "N", "N", "Ga", "Ga", "Ga", "Ga", "Ga", "Ga", "Ga", "N", "N", "N", "N", "N", "N", "N", "Ga", "Ga", "Ga", "Ga", "Ga", "Ga", "Ga", "N", "N", "N", "N", "N", "N", "N", "Ga", "Ga", "Ga", "Ga", "Ga", "Ga", "Ga", "N", "N", "N", "N", "N", "N", "N", "Ga", "Ga", "Ga", "Ga", "Ga", "Ga", "Ga", "Ga", "Ga", "Ga", "N", "Ga", "N", "N", "N", "N", "N", "N", "Ga", "Ga", "Ga", "La", "La", "N", "N", "N", "La", "La", "N", "Ni", "Ni", "Ni", "N", "La", "La", "La", "Ni", "Ni", "Ni", "Ni", "Ni", "Ni", "Ni", "Ni", "Ni", "Ni", "Ni", "Ni", "La", "La", "La", "Ni", "Ni", "Ni", "Ni", "Ni", "Ni", "Ni", "Ni", "Ni", "Ni", "Ni", "Ni", "La", "La", "La", "Ni", "Ni", "Ni", "La", "La", "La", "Ni", "Ni", "Ni", "Ni", "Ni", "Ni", "Ni", "Ni", "Ni", "Ni", "Ni", "Ni", "La", "La", "La", "Ni", "Ni", "Ni"], "cartesian_positions_angstrom": [[-6.649, -0.918, -14.944], [-1.947, -0.208, -14.922], [-5.08, 3.604, -14.896], [-5.042, -2.85, -14.832], [-3.553, 1.731, -14.815], [-5.938, -5.112, -14.814], [-2.632, 4.002, -14.788], [-1.888, 6.35, -14.766], [-4.287, -0.552, -14.757], [-4.078, 5.48, -12.998], [-6.071, 1.962, -12.877], [-1.89, 0.914, -12.61], [-6.272, -1.751, -12.545], [-1.564, 2.745, -10.793], [-6.359, 0.011, -10.775], [-7.962, 2.743, -10.782], [-4.771, -2.72, -10.764], [-3.136, 0.027, -10.726], [-4.848, 2.747, -10.733], [-3.228, 5.5, -10.698], [-1.627, 4.612, -10.094], [-3.237, 1.896, -10.06], [-4.715, -0.877, -10.055], [-1.564, -0.951, -10.052], [-6.331, -3.721, -10.058], [-4.829, 4.574, -10.05], [-6.414, 1.826, -9.97], [-1.59, 4.6, -8.124], [-3.19, 1.854, -8.105], [-4.775, -0.91, -8.1], [-6.37, -3.685, -8.104], [-1.587, -0.921, -8.091], [-4.793, 4.598, -8.088], [-6.386, 1.834, -8.051], [-3.189, 5.517, -7.476], [-1.59, 2.765, -7.48], [-3.18, 0.008, -7.471], [-4.78, -2.754, -7.465], [-6.379, -0.016, -7.458], [-4.782, 2.765, -7.449], [-0.009, 0.004, -7.443], [-4.783, -2.758, -5.508], [-6.378, -0.004, -5.505], [-3.187, 0.003, -5.512], [-4.782, 2.76, -5.499], [-0.001, 0.003, -5.496], [-1.593, 2.762, -5.518], [-3.187, 5.521, -5.514], [-6.377, -3.677, -4.871], [-1.596, 4.6, -4.872], [-4.78, -0.918, -4.872], [-6.377, 1.839, -4.87], [-1.596, -0.922, -4.872], [-3.185, 1.842, -4.872], [-4.782, 4.604, -4.873], [-6.377, -3.682, -2.917], [-1.594, 4.602, -2.917], [-4.783, -0.92, -2.917], [-6.377, 1.841, -2.917], [-1.594, -0.92, -2.917], [-3.188, 1.841, -2.917], [-4.783, 4.602, -2.917], [-4.783, -2.761, -2.277], [-6.377, 0.0, -2.277], [-3.188, 0.0, -2.277], [-4.783, 2.761, -2.277], [0.0, 0.0, -2.277], [-1.594, 2.761, -2.277], [-3.188, 5.522, -2.277], [-4.783, -2.761, -0.32], [-6.377, 0.0, -0.32], [-3.188, 0.0, -0.32], [-4.783, 2.761, -0.32], [0.0, 0.0, -0.32], [-1.594, 2.761, -0.32], [-3.188, 5.522, -0.32], [-6.377, -3.682, 0.32], [-1.594, 4.602, 0.32], [-4.783, -0.92, 0.32], [-6.377, 1.841, 0.32], [-1.594, -0.92, 0.32], [-3.188, 1.841, 0.32], [-4.783, 4.602, 0.32], [-6.377, -3.682, 2.277], [-1.594, 4.602, 2.277], [-4.783, -0.92, 2.277], [-6.377, 1.841, 2.277], [-1.594, -0.92, 2.277], [-3.188, 1.841, 2.277], [-4.783, 4.602, 2.277], [-4.783, -2.761, 2.917], [-6.377, 0.0, 2.917], [-3.188, 0.0, 2.917], [-4.783, 2.761, 2.917], [0.0, 0.0, 2.917], [-1.594, 2.761, 2.917], [-3.188, 5.522, 2.917], [-4.75, -2.732, 4.79], [-6.337, 0.026, 4.798], [-3.173, -0.025, 4.95], [-4.802, 2.753, 5.068], [-0.061, -0.03, 4.877], [-1.603, 2.76, 4.85], [-3.183, 5.53, 4.892], [-6.377, -3.694, 5.465], [-1.573, 4.606, 5.549], [-4.815, -0.929, 5.516], [-6.506, 1.788, 5.513], [-1.599, -0.96, 5.693], [-3.095, 1.797, 5.58], [-4.789, 4.698, 5.512], [-4.894, 2.738, 7.408], [-5.481, -3.135, 7.513], [-3.461, -0.176, 8.274], [-5.091, -1.135, 7.488], [-6.936, -0.354, 7.629], [-5.033, 4.608, 7.559], [-6.534, 1.72, 7.637], [-3.266, 1.778, 7.611], [-1.683, -1.03, 7.715], [-6.558, -3.811, 9.05], [-1.841, 4.483, 8.917], [-3.547, 5.478, 8.627], [-8.065, 2.526, 8.71], [-1.983, 2.537, 9.022], [-5.181, 1.677, 10.174], [-4.839, -2.441, 10.295], [-4.104, 5.715, 10.504], [-7.713, 1.834, 10.616], [-2.746, 2.237, 10.894], [-2.266, -0.18, 11.106], [-1.575, 5.001, 11.16], [-5.323, -0.236, 11.417], [-3.296, 2.712, 12.64], [-8.08, 1.976, 12.613], [-5.154, -1.405, 12.888], [-4.834, -3.256, 12.644], [-4.139, 5.337, 13.038], [-0.731, 1.928, 13.099], [-5.549, 1.291, 13.408], [-4.796, -3.12, 14.628], [-1.587, -0.388, 14.698], [-1.609, 6.083, 14.751], [-2.342, 3.77, 14.763], [-3.12, 1.483, 14.833], [-3.963, -0.776, 14.875], [-6.381, -1.21, 14.921], [-4.731, 3.325, 14.937], [-7.199, 2.861, 14.89], [-6.127, 3.89, 16.818], [-1.387, 4.739, 16.838], [-2.849, 0.124, 16.826], [-0.77, 1.947, 16.754], [-3.968, 5.641, 16.711], [-5.549, 1.026, 16.863], [-3.349, 2.867, 16.885], [-5.003, -1.798, 16.856], [-1.864, 7.427, 16.862], [-4.755, -3.117, 18.879], [-1.568, 6.093, 18.882], [-3.16, 1.486, 18.88], [-7.141, 2.871, 18.852], [-2.36, 3.798, 18.893], [-3.954, -0.806, 18.855], [-4.759, 3.33, 18.831], [-6.352, -1.26, 18.837], [-1.569, -0.351, 18.861], [-0.765, 1.962, 20.292], [-3.965, 5.635, 20.284], [-5.548, 1.027, 20.324], [-6.084, 3.797, 21.061], [-1.302, 4.715, 21.074], [-2.893, 0.112, 21.067], [-3.426, 2.875, 21.862], [-5.018, -1.73, 21.893], [-1.839, 7.479, 21.844], [-5.821, -4.03, 23.299], [-2.63, 5.175, 23.292], [-4.224, 0.574, 23.307], [-5.028, 4.713, 23.26], [-6.62, 0.111, 23.256], [-1.838, 1.034, 23.236], [-5.826, 2.418, 23.241], [-1.038, 3.338, 23.256], [-2.632, -1.262, 23.25], [-0.848, 1.972, 25.248], [-4.024, 5.663, 25.243], [-5.625, 1.062, 25.248], [-3.428, 2.885, 25.439], [-5.02, -1.731, 25.545], [-1.83, 7.467, 25.401], [-6.023, 3.754, 25.278], [-1.22, 4.685, 25.282], [-2.802, 0.111, 25.273]]}}], "notes_on_the_results": {"notes": ["in cell 1 one or more of the contact's atoms have at least four N neighbours, as in their nitride, which the mixed layer's thickness can miss; the barrier is that of this reacted interface", "in cell 1 the two interfaces together hold much more N than the semiconductor's formula gives, as the search could add and remove atoms; a real contact with less N to draw on could have another barrier", "in its cell the two crystals have mixed, so the interface isn't abrupt: the barrier there is that of the mixed layer found, and not of the contact's own crystal and face, and the interface energy includes the heat of that reaction, as far as this thin cell and short search let it go", "the search could add or remove atoms at the chemical potentials given, as if from a reservoir, and the interface energy includes what that gained; had the two crystals been their only source, with pure elements left over, the same cells would give 1.31 J/m², or less if those elements reacted in turn"]}, "run_times": ["structure search with the learned potential PET-MAD (194 atoms): 1,452 s on 16 vCPUs (AMD EPYC).", "r²SCAN relaxation in our DFT code (194 atoms): 414 s on 16 vCPUs (AMD EPYC).", "r²SCAN single point in our DFT code (194 atoms): 1,056 s on 60 vCPUs (Intel Xeon)."]}